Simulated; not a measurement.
{"formula": "Li4TaNb3O12", "space_group": "R3", "property": "point defect", "of": {"defect": "Ta on Nb's site", "site": ["Nb", "3a", 0, 0, 0.1076]}, "method": {"name": "r²SCAN supercell at one k-point, searched from several starting structures in PBEsol, relaxed in VASP, given its energies by single points in our DFT code, corrected for its size, and set against HSE06's band edges, with VASP's changes of energy in a larger supercell of 220 atoms", "program": "VASP 6.6.1 for the supercells' structures, with our DFT code for their energies, our DFT code for the band edges and the permittivity, and pydefect 0.10.1 for the correction", "known_error": "This sort of defect wasn't checked systematically, but donors' levels deeper than 0.1 eV were 0.4 eV from measured ones on average, and anion vacancies' 0.6 eV; formation energies were 0.5 eV off for Schottky and Frenkel pairs, nearly all in halides, and a like calculation of neutral oxygen vacancies was 0.8 eV off; those tests had no larger supercell. All those tests but the oxygen vacancies' had VASP's energies for the supercells, and not our DFT code's. The cells weren't relaxed again in our DFT code, which would usually change the energies only slightly. A capture's relaxation and emission peak are more sensitive to that."}, "notes": ["Where Ta has a partly filled d or f shell, its levels are less sure, since r²SCAN misplaces such a shell.", "The remaining notes are on the crystal's structure and ground state.", "In a wide-gap oxide of Ti, V, Nb, Ta, Mo or W, the gap in r²SCAN is typically 0 to 15% below the measured edge of absorption, by our tests."], "structure": {"cell": {"a": 5.137, "c": 27.725}, "sites": [["Li", "3a", 0, 0, 0], ["Li", "3a", 0, 0, 0.248], ["Li", "3a", 0, 0, 0.4984], ["Li", "3a", 0, 0, 0.7486], ["Ta", "3a", 0, 0, 0.3573], ["Nb", "3a", 0, 0, 0.1076], ["Nb", "3a", 0, 0, 0.6077], ["Nb", "3a", 0, 0, 0.8577], ["O", "9b", 0.0099, 0.3783, 0.4732], ["O", "9b", 0.0105, 0.6318, 0.723], ["O", "9b", 0.0101, 0.6316, 0.2232], ["O", "9b", 0.0108, 0.3799, 0.9732]], "relaxed_in": "r²SCAN", "starting_structure": "an ordered model of a disordered alloy, made by putting other elements into a structure from the Materials Project or the Crystallography Open Database and relaxing it with the learned potential PET-OMat"}, "values": {"host_band_gap_eV": 5.03, "stable_charges": [4, 0], "further_charges_may_be_stable": true, "transition_levels": [{"charges": "+4/0", "above_valence_band_eV": 0.91, "below_conduction_band_eV": 4.12}], "formation_energy_with_fermi_level_at_valence_band_top_eV": {"+4": -3.67, "+3": -2.7, "+2": -1.81, "0": -0.02}, "formation_energy_with_fermi_level_in_mid_gap_eV": -0.02, "growth_for_these_energies": {"favours_the_defect": "most", "chemical_potentials_from_elements_at_0_K_eV": {"Ta": -8.46, "Nb": -7.71}, "in_equilibrium_with": ["solid LiTaO₃ from the Materials Project"]}, "capture_of_a_carrier": {"charge_before": 4, "captures": "electron", "zero_phonon_line_eV": 4.06, "relaxation_energy_eV": 3.23, "mean_phonon_energy_meV": null, "huang_rhys_factor": null, "classical_barrier_to_nonradiative_capture_eV": null, "emission_peak_if_radiative_eV": null, "emission_width_at_300_K_eV": null}}, "ground_state": {"method": "r²SCAN", "program": "our DFT code", "energy_above_hull_meV_per_atom": 1, "magnetic_order": "none"}, "notes_on_the_results": {"notes": ["Charges from +4 to −2 were calculated, in a supercell of 80 atoms whose images lie 10.3 Å apart. There, at one mean-value k-point, away from Γ, VASP relaxed 116 defect structures with PBEsol, and then, with r²SCAN, the best at each charge that the defect held. A relaxation stops, often at its first step in the second functional, once it is predicted to gain under 4 meV more in the first or 8 meV in the second, and that gain is counted. One that runs out of steps may have up to 50 meV left. The size correction (after Kumagai and Oba) uses a static permittivity of 26 to 41 by axis. Each of three sites of Nb had its own search through the charges. The numbers here are for the site Nb1, on which the defect costs least in r²SCAN, to within 0.1 eV, in mid-gap.", "Aligned by the mean electrostatic potential, HSE06's valence-band top lies 0.72 eV below r²SCAN's, and its conduction-band bottom 0.37 eV above r²SCAN's, whose gap is 3.94 eV with the supercell's settings. These values leave out spin–orbit coupling, which narrows the ground state's gap by 0.05 eV. Unless it is said below, a deep level stays put while those edges move, so its depth changes by that edge's shift.", "The formation energies and levels are from single points in our DFT code with r²SCAN, at the same k-point, on the structures that VASP relaxed: the perfect cell's and the defect's at charges of +4, +3, +2 and 0, and also as the trapped hole distorts it. The elements' energies are our DFT code's too, as the chemical potentials are. The structures, the spins, the orbitals that decide which states count, the changes in the larger supercell and the relaxation that follows a capture are VASP's. So are r²SCAN's own gap and band edges above, and the energy by which the perfect crystal traps a carrier, which therefore compares only roughly with the energies here. Any other structure's energy is VASP's, plus the two codes' difference at the nearest of those charges.", "With r²SCAN, VASP also relaxed the states that are stable or nearly so in a larger supercell, of 220 atoms whose images lie 13.6 Å apart, and corrected them likewise. That changed their energies by −0.04 eV at +4, +0.04 eV at +3, −0.13 eV at +2, −0.01 eV at +1 with the hole trapped and 0.00 eV at 0. The results include those changes, while the structures, the relaxation that follows a capture and any other state's energy are the first cell's. Counting from the valence-band top, the first cell alone gave (+4/+3) at 0.89 eV; (+3/0) at 0.91 eV.", "The level (+4/0) takes more than one electron at once, but there the charge +3 lies 0.06 eV higher, +2 lies 0.03 eV higher and +1 lies 0.08 eV higher with its hole self-trapped (and its self-interaction taken out), so near that a negative U isn't shown.", "At a charge of 0, it has 6 O at 1.91 to 2.09 Å, where Nb had 6 O at 1.88 to 2.12 Å. At a charge of +4, it has 5 O at 1.84 to 2.16 Å, where Nb had 6 O at 1.88 to 2.12 Å (of which 1 O is now 2.57 Å away), and lies 0.4 Å off the site, and one O atom has moved 1.7 Å off its site.", "At a charge of +2 it or the atoms near it can rearrange, but the best such structure that was found misses being stable by 0.03 eV where it comes nearest: it has 6 O at 1.88 to 2.22 Å, where Nb had 6 O at 1.88 to 2.12 Å, and lies 0.3 Å off the site, and one O atom has moved 0.9 Å off its site.", "These energies put the crystal 1 meV per atom above its competing phases of other formulas, which is within the functional's error, so it is taken as level with them, which narrows the chemical potentials' range or fixes them.", "At a charge of +4 the defect can capture an electron from the conduction-band bottom, which frees 4.06 eV. The atoms then rearrange, by 12.1 amu^½ Å in mass-weighted distance, and give 3.23 eV to phonons, so the emission peaks at 0.83 eV. Of that relaxation, 0.29 eV is the correction for the cell's size, mostly for the ions' polarisation beyond it. The motion and its forces are only those within the cell. An atom moves by 1.5 Å or more, so that distance is too long if a like site lies nearer. By the forces that set off that motion, the phonons' mean energy is 36 meV, and so the Huang–Rhys factor is 91. That makes the band 0.80 eV wide at half its height in the cold, and 1.03 eV at 300 K. The two states' parabolas cross 0.05 eV up, which is the classical barrier to capture without light. Any error in HSE06's gap passes into these energies. This capture is at the level (+4/+3), 0.97 eV above the valence-band top and 4.06 eV below the conduction-band bottom. That isn't among the levels above, since the state at a charge of +3 misses being stable by 0.06 eV where it comes nearest. In that state, with one unpaired electron and 85% of the atoms' spin on two O, it has 6 O at 1.85 to 2.16 Å, where Nb had 6 O at 1.88 to 2.12 Å, and lies 0.6 Å off the site, and 2 O atoms have moved 0.7 to 0.9 Å off their sites. One pair of parabolas doesn't describe so long a move, so the phonons' energy, the Huang–Rhys factor and the barrier can't be trusted. By these energies so much of what the capture frees goes to phonons that it would hardly give light, so its peak and width are only for information. The electron is taken from its band's edge, though by this method it first traps itself in this crystal, by 0.44 eV, which would lower the zero-phonon line by as much. In our tests in GaN, this method's emission peaks were 0.15 to 0.9 eV too low.", "The levels on the other sites are only for information, and are from r²SCAN's energies in the first supercell, counted from HSE06's valence-band top. On Nb2 it costs as much in mid-gap, and has (+4/+3) at 0.76 eV; (+3/0) at 0.97 eV. On Nb3 it costs as much in mid-gap, and has (+4/+3) at 0.85 eV; (+3/0) at 0.96 eV.", "With the Fermi level at the valence-band top, the formation energy is −0.85 eV at a charge of +1. By these runs that charge is never stable.", "O₂ is taken as no richer than at 1000 K and 1 bar, and all else is at 0 K. With the Fermi level less than 0.92 eV above the valence-band top its energy is below zero, so it would form until it had pushed the Fermi level back. When neutral it costs about nothing, so it mixes freely with the host.", "By this method, but for the move of the valence-band top to HSE06's, the last hole at a charge of +4 is bound hardly more deeply, if at all, than one that traps itself in the perfect crystal, which gains 0.73 eV with its self-interaction avoided. So it may belong or pass to the host, and that charge may not be stable. An electron that might trap itself beside it wasn't sought. This Ta has no valence electron left to give once the defect's charge is 0, so at +4 the further holes are on the host's atoms, some of which may have formed a new bond. Only the nearest neighbours are listed, so longer bonds may be left out. An element's sites are numbered in the order in which the structure lists them. In such a compound of Nb and Ta, HSE06's gap may be too wide as well as too narrow, and the levels' depths err with it. The edges' error also passes into the formation energies of charged states, and of those with a shallow or localised carrier."]}, "run_times": {"this_property": ["Our DFT code, r²SCAN single point, 7 runs: from 5 s (20 atoms, 49 k-points) to 1.8 min (80 atoms, 1 k-point) on 4 vCPUs, summing to 5.4 min.", "Our DFT code, HSE06 single point with band energies (20 atoms, 32 k-points, bands at 6 k-points): 65 s on 16 vCPUs (AMD EPYC).", "Our DFT code, r²SCAN single point with band energies, 2 runs (20 atoms, 108 k-points): 17 s (bands at 4 k-points) and 39 s (bands at 14 k-points) on 4 vCPUs.", "Our DFT code, r²SCAN DFPT Γ-point phonons, permittivity and Born charges with their ground state (20 atoms, 49 k-points, further k-points of its own for the field's response): 37 s on 16 vCPUs (AMD EPYC).", "pydefect, finite-size charge corrections, 140 runs: 2 to 4 s each on 4 vCPUs, summing to 5.1 min.", "Its runs, timed or not, include those on the perfect crystal, and any on an element, but not those behind its hull of competing phases."]}}